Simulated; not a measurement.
{"formula": "Sr2CuAuAl4", "space_group": "Amm2", "property": "orbital make-up of the electronic states", "method": {"name": "r²SCAN, with Löwdin's projections of the states", "program": "our DFT code", "known_error": "In our tests on 61 crystals, our DFT code and VASP agreed within 0.05 eV on a centre and 1 point on a share nine times in ten, but another choice of orbitals often changes a share by 10 to 60% of itself, and typically moves a centre by 0.1 eV, or by 0.3 for an early metal's d and 0.7 for a metal's p."}, "notes": ["Our DFT code projects the states on free atoms' orbitals, made orthogonal by Löwdin's method, and our own script averages over energy, so counts and shares are approximate.", "A shell's centre is the mean energy of the middle 80% of its filled states, over all its element's atoms, and its marks are the means around their 10% and 90% points. Its count includes its share of the bonds, so a formally empty shell has one too.", "Energies are from the Fermi level, and states are counted down to −12 eV, or −17 for Al 3p. A shell may have gaps between its marks, so its centre is a mean and needn't be a level. Weight in a distant band can pull a mark far out, and the centre too.", "Densities of states are of both spins, and are converged to about 5%, except beside narrow peaks and in dips. Those at the Fermi level are averaged over about 0.1 eV, so beside a steep edge they take in its tail.", "The rest of the states lies in shells that aren't named, such as most elements' outer s, or in no orbital, as between the atoms. Most metals' empty p shells aren't projected on, so their neighbours' counts and shares take in part of that weight.", "The empty d shell of Sr is projected on for the shares, and not for the counts.", "The d shell of Sr is wide enough to take in part of the neighbours' states, so its weight at the Fermi level can be too high.", "These states are calculated without spin–orbit coupling, which would split Au 5d."], "structure": {"cell": {"a": 7.338, "b": 4.196, "c": 11.653}, "sites": [["Sr", "2a", 0, 0, 0], ["Sr", "2b", 0.5, 0, 0.0956], ["Cu", "2a", 0, 0, 0.2737], ["Au", "2b", 0.5, 0, 0.8209], ["Al", "4c", 0.1808, 0, 0.7228], ["Al", "4c", 0.3031, 0, 0.3693]], "relaxed_in": "r²SCAN", "starting_structure": "a calculated one from the Open Quantum Materials Database"}, "values": {"filled_shells": {"Cu 3d": {"electrons_per_atom": 9.7, "centre_eV": -3.72, "lower_mark_eV": -4.3, "upper_mark_eV": -3.0}, "Au 5d": {"electrons_per_atom": 9.6, "centre_eV": -5.88, "lower_mark_eV": -6.8, "upper_mark_eV": -4.6}, "Al 3p": {"electrons_per_atom": 2.6, "centre_eV": -2.7, "lower_mark_eV": -6.8, "upper_mark_eV": -0.5}}, "states_at_the_fermi_level_per_eV_per_atom": 0.4, "mean_states_per_eV_per_atom_in_ranges_from_the_fermi_level": {"−1.5 to 0 eV": 0.45, "−0.3 to 0 eV": 0.42, "0 to 0.3 eV": 0.34, "0 to 1.5 eV": 0.32}, "shares_at_the_fermi_level_percent": {"Al 3p": 49, "Sr 4d": 31, "Cu 3d": 3, "Au 5d": 2, "the rest": 15}, "states_at_the_fermi_level_per_eV_per_atom_of_its_element": {"Sr 4d": 0.5, "Cu 3d": 0.081, "Au 5d": 0.074, "Al 3p": 0.39}}, "ground_state": {"method": "r²SCAN", "program": "our DFT code", "energy_above_hull_meV_per_atom": 16, "magnetic_order": "none"}, "notes_on_the_results": {"notes": ["Within 1.5 eV of the Fermi level the density of states, per eV and atom and averaged over about 0.1 eV, is highest (0.54) at the lower end of that range. Within 1.5 eV of the Fermi level it is lowest (0.23) at +0.65 eV."]}, "run_times": {"this_property": ["Our DFT code, r²SCAN single point with density of states, 2 runs (8 atoms, 405 k-points, 2,601-point k-mesh for the density of states): 35 to 39 s each on 16 vCPUs (AMD EPYC).", "Of these, the runs added for the analysis of the shells (methods run: r²SCAN) used 9.3 vCPU-minutes.", "Of these, the runs added for the analysis of the Fermi level (methods run: r²SCAN) used 10 vCPU-minutes.", "A calculation may also rest on runs that weren't added for it."]}}